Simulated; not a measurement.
{"formula": "Nb2PtGa", "space_group": "P4/mmm", "property": "electric field gradients and quadrupole couplings", "method": {"name": "r²SCAN", "program": "dft", "known_error": "These runs use's own PAW data, which differ from the ground state's."}, "notes": ["The gradients are for atoms at rest. Vzz is the tensor's principal value of largest size. A coupling is the size of eQVzz/h, for the isotope's tabulated quadrupole moment Q (Stone, IAEA, INDC(NDS)-0833, 2021).", "Spin–orbit coupling is left out, which can move the gradients at and beside Pt. In our tests it moved some heavy elements' by next to nothing, and Bi's in Bi₂Se₃ by over half.", "We haven't compared a gradient at Pt with measurement, so the known error doesn't cover it."], "caution": "Some of these results are doubtful; see the notes after them.", "values": {"sites": {"Nb": {"Vzz_1e21_V_per_m2": 2.66, "asymmetry": 0.93, "isotope": "93Nb", "quadrupole_coupling_size_MHz": 20.6, "highest_NQR_line_MHz": 3.18}, "Pt": {"Vzz_1e21_V_per_m2": -22.4, "asymmetry": 0.0, "Vzz_axis": "along c"}, "Ga": {"Vzz_1e21_V_per_m2": -7.14, "asymmetry": 0.0, "isotope": "69Ga", "quadrupole_coupling_size_MHz": 29.5, "highest_NQR_line_MHz": 14.8}}}, "structure": {"cell": {"a": 3.909, "c": 4.256}, "sites": [["Nb", "2e", 0, 0.5, 0.5], ["Pt", "1a", 0, 0, 0], ["Ga", "1c", 0.5, 0.5, 0]], "relaxed_in": "r²SCAN", "starting_structure": "a calculated one from the Alexandria database"}, "ground_state": {"method": "r²SCAN", "program": "dft", "energy_above_hull_meV_per_atom": 91, "magnetic_order": "none"}, "notes_on_the_results": {"notes": ["By Löwdin's projections in the DFT code, Pt's d orbitals hold 8.85 electrons, and dxy + dx²−y² − (dxz + dyz)/2 − dz² is +0.06, with z along the axis of Vzz. These counts move charge from anions to cations, so they compare only between sites with like neighbours, and to about 0.03 electron. A positive imbalance makes Vzz more positive, but uneven p orbitals, which aren't counted, often outweigh it.", "The gradient at Pt is what is left of large parts that cancel.", "At Nb and Ga, a coarser mesh of k-points may change the gradient by up to a quarter, or by 0.04 × 10²¹ V/m² where it is small.", "Where the asymmetry is near 1, Vzz's sign and axis say little."]}, "run_times": {"this_property": ["r²SCAN single point with electric field gradients (4 atoms, 15,200 k-points): 72 s on 4 vCPUs (Intel Xeon).", "r²SCAN single point with electric field gradients on a coarser k-mesh as a check (4 atoms, 5,850 k-points): 51 s on 4 vCPUs (Intel Xeon).", "r²SCAN single point (4 atoms, 3,168 k-points): 25 s on 4 vCPUs (Intel Xeon).", "Together these used 9.9 vCPU-minutes."]}}